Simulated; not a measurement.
{"formula": "Tl2TiO3", "space_group": "Pnma", "property": "relaxed structure and formation energy", "method": {"name": "r²SCAN", "program": "our DFT code", "known_error": "On oxides and halides in our tests, it missed measured formation enthalpies by 0.07 eV per atom and volumes by 1% on average. Its competing phases and elements may have used any of our builds. Put on one zero, their energies agreed within 0.13 meV per atom in nine of ten, but about one magnetic run in fifty ended in another state."}, "notes": ["A learned potential took the relaxation's first steps, and DFT finished it. No distortion of lower symmetry was looked for, except any that an order of spins or orbitals brings, so the crystal may be unstable against one.", "The values with spin–orbit coupling rest on a further run, with no atom moved. All the others leave it out. In our tests on six compounds, our DFT code and VASP differed by 0.01 eV per atom on average in the coupling's effect on the formation energy.", "The hull is built from a list of measured and predicted phases of these elements, in the same method. Most of those were relaxed by a learned potential and then loosely by DFT, which in a few left the potential's cell as it was.", "In our tests the cohesive energies of 22 transition metals missed by 0.4 eV per atom on average, and a compound carries its elements' errors in proportion.", "Without spin–orbit coupling, which lowers free atoms of Tl, Pb, Bi and Po, the cohesive energy is too high.", "A label such as Tl1 counts that element's sites, in the structure's order.", "The formation energy is relative to hcp Tl, ω-Ti (lower in r²SCAN than its usual form) and O₂ molecules.", "Our list of phases has no other structure of this formula, so none was compared.", "The gap in r²SCAN is typically 20 to 30% too narrow, by our tests.", "With spin–orbit coupling a gap in r²SCAN is usually too narrow, so it needn't be nearer the real one than the gap without."], "values": {"formation_energy_eV_per_atom": -2.077, "energy_above_hull_meV_per_atom": 0, "cohesive_energy_eV_per_atom": 4.97, "band_gap_eV": 2.36, "gap_is_direct": false, "least_direct_gap_eV": 2.38, "density_g_per_cm3": 7.22, "volume_Å3_per_atom": 19.34, "magnetic_order": "none", "formation_energy_with_spin_orbit_eV_per_atom": -2.029, "band_gap_with_spin_orbit_eV": 2.26, "least_direct_gap_with_spin_orbit_eV": 2.28, "dimensions_of_bonding": 3, "is_polar": false, "nearest_neighbours_Å": {"Ti–O": 1.78, "Tl–O": 2.42}, "neighbours": {"Tl1": "3 O (2 at 2.51 and 1 at 2.57 Å) [distorted TlO₃ trigonal pyramid]", "Tl2": "3 O (1 at 2.42 and 2 at 2.57 Å) [TlO₃ trigonal pyramid]", "Ti": "5 O at 1.78 to 2.03 Å", "O1": "3 Ti (2 at 1.97 and 1 at 2.03 Å)", "O2": "1 Ti at 1.78 Å and 3 Tl at 2.57 Å", "O3": "1 Ti at 1.82 Å and 3 Tl (1 at 2.42 and 2 at 2.51 Å)"}, "shortest_distances_of_other_pairs_Å": {"Ti–Ti": 3.15, "Tl–Ti": 3.55, "Tl–Tl": 3.73}, "lowest_mixture_of_other_formulas": [{"formula": "Tl2Ti3O7", "space_group": "P2_1/m", "share_of_atoms": 0.667, "formation_energy_eV_per_atom": -2.71, "structure_is_by_analogy": true}, {"formula": "Tl2O", "space_group": "R-3m", "share_of_atoms": 0.333, "formation_energy_eV_per_atom": -0.664, "structure_is_from": "the Materials Project"}], "energy_above_that_mixture_meV_per_atom": -49}, "structure": {"cell": {"a": 12.559, "b": 3.793, "c": 9.744}, "sites": [["Tl", "4c", 0.1019, 0.25, 0.1393], ["Tl", "4c", 0.1538, 0.25, 0.7628], ["Ti", "4c", 0.4037, 0.25, 0.9645], ["O", "4c", 0.0546, 0.25, 0.4617], ["O", "4c", 0.3036, 0.25, 0.0937], ["O", "4c", 0.3448, 0.25, 0.7938]], "relaxed_in": "r²SCAN", "before_relaxation": {"source": "a calculated one from the Materials Project", "space_group": "Pnma", "cell": {"a": 12.57, "b": 3.822, "c": 9.742}, "sites": [["Tl", "4c", 0.1027, 0.25, 0.1416], ["Tl", "4c", 0.1538, 0.25, 0.7659], ["Ti", "4c", 0.4033, 0.25, 0.9689], ["O", "4c", 0.0575, 0.25, 0.4723], ["O", "4c", 0.3024, 0.25, 0.0994], ["O", "4c", 0.3463, 0.25, 0.7975]]}}, "notes_on_the_results": {"notes": ["Through its 3 O, each Tl shares edges with 2 Tl, and corners with 2 Tl (Tl–O–Tl 95 to 98°) and 3 Ti. Through its 5 O, Ti shares edges with 2 Ti, and corners with 6 Tl and 2 Ti (Ti–O–Ti 149°).", "No moments survive from a start with parallel spins.", "The band gap is indirect, from a point near k = (0.06, 0.19, 0.17) to Γ. The least direct gap lies at Γ. Here k is in the reciprocal axes of the conventional cell."]}, "run_times": {"relaxation_and_ground_state": ["The learned potential PET-MAD, first guess at the structure, which DFT may not use (24 atoms): 10 s on 4 vCPUs (Intel Xeon).", "Our DFT code, r²SCAN single point, 2 runs (24 atoms): 13 s (12 k-points) and 71 s (20 k-points, spin-polarised) on 4 vCPUs.", "Our DFT code, r²SCAN relaxation, 3 runs (24 atoms): from 25 s (20 k-points, 8 steps) to 53 s (84 k-points, 2 steps) on 4 vCPUs (Intel Xeon), summing to 2.0 min.", "Our DFT code, r²SCAN single point with band energies, 2 runs (24 atoms, 20 k-points): 18 s (bands at 19 k-points) and 48 s (bands at 67 k-points) on 4 vCPUs (Intel Xeon).", "Our DFT code, r²SCAN+SOC single point with band energies (24 atoms, 12 k-points, bands at 15 k-points): 65 s on 4 vCPUs (Intel Xeon 6975P-C).", "Our DFT code, r²SCAN+SOC single point with band energies (24 atoms, 12 k-points, with a search for the band edges over many further k-points): 4 s on one H100 GPU.", "Together these used 23 vCPU-minutes and 4 s of an H100."]}}